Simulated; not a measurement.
{"formula": "SrCaAgSn", "space_group": "F-43m", "property": "orbital make-up of the electronic states", "method": {"name": "r²SCAN, with Löwdin's projections of the states", "program": "our DFT code", "known_error": "In our tests on 61 crystals, our DFT code and VASP agreed within 0.05 eV on a centre and 1 point on a share nine times in ten, but another choice of orbitals often changes a share by 10 to 60% of itself, and typically moves a centre by 0.1 eV, or by 0.3 for an early metal's d and 0.7 for a metal's p."}, "notes": ["Our DFT code projects the states on free atoms' orbitals, made orthogonal by Löwdin's method, and our own script averages over energy, so counts and shares are approximate.", "A shell's centre is the mean energy of the middle 80% of its filled states, over all its element's atoms, and its marks are the means around their 10% and 90% points. Its count includes its share of the bonds, so a formally empty shell has one too.", "Energies are from the Fermi level, and states are counted down to −12 eV, or −17 for Sn 5s and Sn 5p. A shell may have gaps between its marks, so its centre is a mean and needn't be a level. Weight in a distant band can pull a mark far out, and the centre too.", "Densities of states are of both spins, and are converged to about 5%, except beside narrow peaks and in dips. Those at the Fermi level are averaged over about 0.1 eV, so beside a steep edge they take in its tail.", "The rest of the states lies in shells that aren't named, such as most elements' outer s, or in no orbital, as between the atoms. Most metals' empty p shells aren't projected on, so their neighbours' counts and shares take in part of that weight.", "The empty d shells of Sr and Ca are projected on for the shares, and not for the counts.", "The d shells of Sr and Ca are wide enough to take in part of the neighbours' states, so their weight at the Fermi level can be too high.", "These states are calculated without spin–orbit coupling, which would split Sn 5p."], "structure": {"cell": {"a": 7.735}, "sites": [["Sr", "4a", 0, 0, 0], ["Ca", "4b", 0.5, 0.5, 0.5], ["Ag", "4c", 0.25, 0.25, 0.25], ["Sn", "4d", 0.75, 0.75, 0.75]], "relaxed_in": "r²SCAN", "starting_structure": "a calculated one from the Alexandria database"}, "values": {"filled_shells": {"Ag 4d": {"electrons_per_atom": 9.9, "centre_eV": -4.56, "lower_mark_eV": -4.6, "upper_mark_eV": -4.4}, "Sn 5s": {"electrons_per_atom": 1.7, "centre_eV": -6.89, "lower_mark_eV": -7.2, "upper_mark_eV": -4.7}, "Sn 5p": {"electrons_per_atom": 4.1, "centre_eV": -1.29, "lower_mark_eV": -3.1, "upper_mark_eV": -0.4}}, "states_at_the_fermi_level_per_eV_per_atom": 0.55, "mean_states_per_eV_per_atom_in_ranges_from_the_fermi_level": {"−1.5 to 0 eV": 0.69, "−0.3 to 0 eV": 0.43, "0 to 0.3 eV": 0.34, "0 to 1.5 eV": 0.29}, "shares_at_the_fermi_level_percent": {"Sn 5p": 39, "Sr 4d": 23, "Ca 3d": 20, "Ag 4d": 2, "Sn 5s": 1, "the rest": 16}, "states_at_the_fermi_level_per_eV_per_atom_of_its_element": {"Sr 4d": 0.5, "Ca 3d": 0.44, "Ag 4d": 0.046, "Sn 5s": 0.014, "Sn 5p": 0.85}}, "ground_state": {"method": "r²SCAN", "program": "our DFT code", "energy_above_hull_meV_per_atom": 87, "magnetic_order": "none"}, "notes_on_the_results": {"notes": ["Within 1.5 eV of the Fermi level the density of states, per eV and atom and averaged over about 0.1 eV, is highest (1.05) at −1.15 eV. It stays above half of that from −1.38 to −0.48 eV. Within 1.5 eV of the Fermi level it is lowest (0.12) at +1.05 eV."]}, "run_times": {"this_property": ["Our DFT code, r²SCAN single point with density of states, 2 runs (4 atoms, 8×8×8 k-mesh, 15×15×15 k-mesh for the density of states): 22 to 24 s each on 4 vCPUs (AMD EPYC).", "Of these, the runs added for the analysis of the shells (methods run: r²SCAN) used 96 vCPU-seconds.", "Of these, the runs added for the analysis of the Fermi level (methods run: r²SCAN) used 88 vCPU-seconds.", "A calculation may also rest on runs that weren't added for it."]}}